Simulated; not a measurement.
{"formula": "CdSe", "space_group": "F-43m", "property": "relaxed structure and ground state", "method": {"name": "r²SCAN+rVV10", "program": "dft", "in_general": "The crystal is relaxed with density functional theory in a plane-wave PAW code, using r²SCAN+rVV10, with spin. That is r²SCAN, a meta-GGA functional, with the nonlocal rVV10 term for dispersion forces. DFT starts from a learned potential's guess (PET-MAD or PET-OMat) where that lies near the starting structure, and from the starting structure too where the guess goes far. A few collinear magnetic orders are tried wherever a moment survives, and the relaxation keeps the starting symmetry unless such an order lowers it. All this is at 0 K, for perfectly ordered crystals, without zero-point energy, spin–orbit coupling or a Hubbard U."}, "structure": {"cell": {"a": 6.101}, "sites": [["Cd", "4a", 0, 0, 0], ["Se", "4c", 0.25, 0.25, 0.25]], "relaxed_in": "r²SCAN+rVV10", "starting_structure": "a calculated one from the Materials Project", "before_relaxation": {"space_group": "F-43m", "cell": {"a": 6.141}, "sites": [["Cd", "4a", 0, 0, 0], ["Se", "4c", 0.25, 0.25, 0.25]]}}, "values": {"volume_Å3_per_atom": 28.39, "density_g_per_cm3": 5.6, "formation_energy_eV_per_atom": -0.726, "cohesive_energy_eV_per_atom": 2.74, "band_gap_eV": 1.02, "least_direct_gap_eV": 1.02, "magnetic_order": "none"}, "notes_on_the_results": {"notes": ["Relaxed CdSe: space group F-43m, 2 atoms in the primitive cell, 28.39 Å³ per atom, 5.60 g/cm³", "Neighbours: Cd has 4 Se at 2.64 Å [CdSe₄ tetrahedron]. Se has 4 Cd at 2.64 Å.", "Formation energy: −0.726 eV per atom, from hcp Cd (space group P6_3/mmc) and trigonal Se (space group P3_121).", "Magnetism: no moments survive from a start with parallel spins.", "Band gap (r²SCAN+rVV10): 1.02 eV, direct, at Γ."]}, "run_times": {"this_calculation": ["r²SCAN+rVV10 single point, 2 runs (2 atoms): 4 s (9×9×9 k-mesh) and 5 s (6×6×6 k-mesh, spin-polarised) on 4 vCPUs (Intel Xeon).", "r²SCAN+rVV10 relaxation (2 atoms, 7×7×7 k-mesh, 4 steps): 5 s on 4 vCPUs (Intel Xeon).", "r²SCAN+rVV10 single point with band energies, 2 runs (2 atoms, 6×6×6 k-mesh): 4 s (bands at 45 k-points) and 4 s (bands at 2 k-points) on 4 vCPUs (Intel Xeon).", "Together these used 88 vCPU-seconds."]}}